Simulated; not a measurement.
{"formula": "La4Co3In16", "space_group": "P4/mmm", "property": "electric field gradients and quadrupole couplings", "method": {"name": "r²SCAN", "program": "dft", "known_error": "In our tests on 74 crystals, none a known magnet or with a U, 83 quadrupole couplings lay typically 10% from the measured ones, but small ones can be far off, and in four salts with nearly degenerate d orbitals Fe's Mössbauer splittings were mostly 1.6 to 3 times too large."}, "notes": ["The gradients are for atoms at rest. Vzz is the tensor's principal value of largest size. A coupling is the size of eQVzz/h, for the isotope's tabulated quadrupole moment Q (Stone, IAEA, INDC(NDS)-0833, 2021). A site's number counts its element's sites in the structure's order.", "Spin–orbit coupling is left out, which can move the gradients at and beside In. In our tests it moved some heavy elements' by next to nothing, and Bi's in Bi₂Se₃ by over half.", "The gradients are those of the magnetic state, whose order, uneven filling of the orbitals or slight distortion can give a site a gradient or an asymmetry that the structure's symmetry forbids. Where it makes a site's atoms differ, the largest is given. An NQR line leaves out the hyperfine field of that order, which would split it.", "The remaining notes are on the crystal's structure and ground state.", "r²SCAN puts the magnetic metals Cr, Fe and Co too low in energy beside many of their compounds, so one that has been made can seem unstable, most of all where that element is among its competing phases."], "caution": "Some of these results are doubtful; see the notes after them.", "structure": {"cell": {"a": 6.663, "c": 12.37}, "sites": [["La", "4i", 0, 0.5, 0.1968], ["Co", "1a", 0, 0, 0], ["Co", "2e", 0, 0.5, 0.5], ["In", "2g", 0, 0, 0.2113], ["In", "2h", 0.5, 0.5, 0.1939], ["In", "4j", 0.2724, 0.2724, 0], ["In", "8r", 0.25, 0.25, 0.3851]], "relaxed_in": "r²SCAN", "starting_structure": "a calculated one from the Alexandria database"}, "values": {"sites": {"La": {"Vzz_1e21_V_per_m2": -3.26, "asymmetry": 0.66, "isotope": "139La", "quadrupole_coupling_size_MHz": 16.2, "highest_NQR_line_MHz": 3.32}, "Co1": {"Vzz_1e21_V_per_m2": null}, "Co2": {"Vzz_1e21_V_per_m2": null}, "In1": {"Vzz_1e21_V_per_m2": -3.07, "asymmetry": 0.0, "Vzz_axis": "along c (towards a neighbouring Co)", "isotope": "115In", "quadrupole_coupling_size_MHz": 57.3, "highest_NQR_line_MHz": 9.55}, "In2": {"Vzz_1e21_V_per_m2": 11.2, "asymmetry": 0.0, "Vzz_axis": "along c", "isotope": "115In", "quadrupole_coupling_size_MHz": 209, "highest_NQR_line_MHz": 34.8}, "In3": {"Vzz_1e21_V_per_m2": 4.5, "asymmetry": 0.14, "Vzz_axis": "along c", "isotope": "115In", "quadrupole_coupling_size_MHz": 84.0, "highest_NQR_line_MHz": 14.0}, "In4": {"Vzz_1e21_V_per_m2": 19.8, "asymmetry": 0.27, "Vzz_axis": "at 88° to its shortest bond (to Co)", "isotope": "115In", "quadrupole_coupling_size_MHz": 370, "highest_NQR_line_MHz": 61.4}}}, "ground_state": {"method": "r²SCAN", "program": "dft", "energy_above_hull_meV_per_atom": 29, "magnetic_order": "antiferromagnetic"}, "notes_on_the_results": {"notes": ["In 10²¹ V/m², Vzz comes out as −0.3 (asymmetry 0.00) at Co1 and +1.07 (asymmetry 0.28) at Co2. That isn't given as a value, since it changes much with the k-points.", "At In3, a coarser mesh of k-points changes the gradient by 7%.", "By Löwdin's projections, In2's p orbital along the axis of Vzz holds 0.58 electrons, and the two across it 0.71 each on average; In3's p orbital along the axis of Vzz holds 0.66 electrons, and the two across it 0.69 each on average; In4's p orbital along the axis of Vzz holds 0.51 electrons, and the two across it 0.76 each on average. These counts move charge from anions to cations, so they compare only between sites with like neighbours, and to about 0.03 electron. In our tests such counts followed large changes of a gradient, but not always those of about 10%.", "At La, a coarser mesh of k-points may change the gradient by up to a quarter, or by 0.04 × 10²¹ V/m² where it is small.", "The remaining notes are on the crystal's structure and ground state.", "Only some starts reach its moments, and DFT often gives such a metal moments that the real one lacks, so this one's may not be real."]}, "run_times": {"this_property": ["r²SCAN single point with electric field gradients, 2 runs (46 atoms, spin-polarised): 2.0 min (128 k-points) and 3.0 min (50 k-points) on 16 vCPUs.", "r²SCAN single point (46 atoms, 98 k-points, spin-polarised): 5.0 min on 16 vCPUs (Intel Xeon).", "Together these used 2.7 vCPU-hours."]}}